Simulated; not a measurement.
{"film": "amorphous InGaZnO₄", "defect": "one H in an oxygen vacancy", "method": "Plane-wave PAW DFT in VASP 6.6.1, with the potentials In_d, Ga_d_GW, Zn, O and H, at 450 eV, in a periodic amorphous cell of about 72 metal atoms, made self-consistent at the one k-point (¼, ¼, ¼). Each run begins with a rough one in PBEsol, which in a charged cell gives a BRMIX warning, as it starts from neutral atoms. Every run is a single point at a structure that r²SCAN relaxed in our DFT code, in a cell that a learned potential had quenched. A defect's structure is a minimum from a search about one site. It needn't be the lowest there, nor its charge the stable one. The cell has one defect for about 100 O, and a uniform background cancels any charge. Its O are matched to the perfect film's by the least movement, which also names any vacant site, and a distance from the defect is from the nearest of that site and its H. r²SCAN and LAK are meta-GGAs, and HSE06 is a screened hybrid. A quadrupole coupling, as NMR sees it, is C_Q = eQV_zz/h, where V_zz is the largest principal value in size of the electric field gradient at the nucleus, with the atoms at rest and no spin. η is that tensor's asymmetry, from 0 to 1, and near 1 the sign of C_Q means little. Q is 2.85783 for ²H, −25.58 for ¹⁷O, 772 for ¹¹⁵In, 107 for ⁷¹Ga and 122 for ⁶⁷Zn, in mb (Pyykkö, Mol. Phys. 116, 1328, 2018), the last good to 8%. The cores are frozen, so their polarisation is left out. The atoms described are any H, any hydroxyl's O, the nearest metal to any H on metal and, where electrons are trapped, the nearby metal or pair of metals whose spheres gain most s electrons in r²SCAN. Beside an H, those must also match the metals that hold the electrons in our DFT code. If that leaves no O or no metal, the most changed one is added, which is that within 4 Å whose 1s level the defect moves most, up or down. In, Ga and Zn count as bonded to O within 2.65, 2.35 and 2.5 Å, and to H within 2.45, 2.2 and 2.25, and H to O within 1.3.", "film's_making": "The film is modelled by 8 cubic, periodic and stoichiometric cells of 168 atoms, with no surface and no hydrogen of their own. A learned potential cooled each from a melt, at 10 K/ps from 1,900 to 700 K, at no pressure. r²SCAN relaxed the cells to zero pressure, though a cube keeps a shear stress of about 1 GPa, and aged them: it put a vacancy (neutral, and +2) or a proton at each O, or a hydride beside each metal atom, relaxed, undid that and relaxed again, and kept any form that was over 0.04 eV lower with no O–O or metal–metal bond. A wider search can still find lower ones. A sputtered or ALD film isn't made so, and its structure may differ.", "known_errors": "Against PySCF's r²SCAN with all electrons in 11 small molecules, the gradients at In, Ga and Zn were on average 10 to 12% too small with the usual potentials, and 2 to 4% with semicore ones, which free the next s and p shells. With either they were about 4% too small at O, and 3% too large at H. In four cells of amorphous InGaZnO₄, semicore potentials raised In's by 10%, Ga's by 9% and Zn's by 4%. No value here is corrected for that. In five defects' cells with the usual potentials, a cutoff of 600 eV or four k-points moved an element's in r²SCAN by under 1% on average. No larger cell was tried, and no second code has repeated a film.", "lab_check": "Against seven measured couplings of Zn, Ga and O in crystalline oxides and hydroxides, r²SCAN's median miss was 20%, which misses our bar of 15%, LAK's 20% and HSE06's 18%. r²SCAN's were 20 to 26% too small at three Ga, 43% at the one Zn, and up to 17% too large at three O. With semicore potentials, which we tried afterwards, its median miss was 18%. We found none at In or H, or in a film.", "series": "Quadrupole couplings: single H atoms in oxygen vacancies in amorphous InGaZnO₄", "cell": {"name": "cell 5, site 159", "atoms_with_no_defect": "In24 Ga24 Zn24 O96", "side_Å": 12.84, "film's_density_g/cm³": 5.84}, "charge": "+1", "hydrogen_is": "H on metal", "metals_about_the_vacant_site_in_the_perfect_film": "Ga2Zn", "atoms_within_4_Å_of_the_defect_or_described_below,_by_their_numbers_in_this_cell,_xyz_in_Å": "the vacant site: 0.18 0.21 -0.13; H 167: 0.00 0.00 0.00; Ga 46: 0.74 -0.69 1.29; Zn 48: -1.79 0.30 -0.35; O 111: 2.48 -0.87 -0.66; O 151: -0.43 -0.45 2.71; O 158: -2.37 -1.48 0.00; Ga 38: 2.62 0.83 -1.46; O 97: 2.34 0.06 1.84; O 130: -2.13 1.99 0.47; O 160: 0.90 -2.53 1.25; O 100: 0.32 3.38 -0.57; O 95: 2.77 2.11 -0.16; O 101: 1.64 0.77 -2.94; Zn 55: -0.49 3.09 1.14; In 3: 1.55 -2.44 -1.64; O 145: -0.34 -3.23 -1.38; In 18: -1.00 -3.42 0.60; O 128: -2.95 0.83 -1.96; Ga 30: 2.87 1.85 1.72; O 157: -1.73 -1.59 -3.03; Ga 43: -2.61 -2.39 -1.61; O 119: 1.60 3.25 1.88; O 88: -1.00 2.37 3.04", "nuclei": [{"nucleus": "²H of atom 167", "is": "an H on metal", "neighbours_(and_how_many_O_each_metal_has)": "Ga at 1.63 Å (3 O), Zn at 1.85 Å (3 O); nearest O at 2.71 and 2.78 Å", "C_Q_MHz": {"r²SCAN": 0.069, "LAK": 0.071, "HSE06": 0.071}, "η": {"r²SCAN": 0.22, "LAK": 0.21, "HSE06": 0.22}}, {"nucleus": "¹⁷O of atom 128", "is": "the most changed O within 4 Å", "neighbours_(and_how_many_O_each_metal_has)": "Ga at 1.89 Å (4 O), Zn at 2.05 Å (3 O), In at 2.18 Å (6 O), Zn at 2.23 Å (4 O)", "from_the_defect_Å": 3.64, "in_the_perfect_film": "Ga at 1.84 Å (4 O), Zn at 1.97 Å (4 O), In at 2.13 Å (6 O)", "moved_from_there_Å": 0.25, "in_the_perfect_film_in_r²SCAN": {"C_Q_MHz": 3.95, "η": 0.55}, "C_Q_MHz": {"r²SCAN": 2.33, "LAK": 2.22, "HSE06": 2.44}, "η": {"r²SCAN": 0.86, "LAK": 0.82, "HSE06": 0.85}}, {"nucleus": "⁷¹Ga of atom 46", "is": "the nearest metal to an H on metal", "neighbours": "O at 1.85, 1.85 and 1.86 Å; H at 1.63 Å; nearest metal Zn at 3.17 Å", "from_the_defect_Å": 1.63, "in_the_perfect_film": "O at 1.83, 1.85, 1.86 and 1.86 Å; nearest metal Ga at 3.02 Å", "moved_from_there_Å": 0.07, "in_the_perfect_film_in_r²SCAN": {"C_Q_MHz": -9.0, "η": 0.81}, "C_Q_MHz": {"r²SCAN": -5.6, "LAK": -5.7, "HSE06": -5.6}, "η": {"r²SCAN": 0.67, "LAK": 0.73, "HSE06": 0.7}}], "other_atoms_within_4_Å": {"columns": "the atom (and its neighbours), its distance from the defect in Å, C_Q in MHz in the perfect film in r²SCAN, the same here in r²SCAN, LAK and HSE06, and η here in r²SCAN", "rows": ["Zn 48 (3 O and 1 H, was 4 O) 1.85 24.2 -31.0 -31.4 -32.2 0.89", "O 111 (In2Ga) 2.60 6.13 5.18 4.98 5.33 0.45", "O 151 (Ga2Zn) 2.78 5.11 5.04 4.72 5.24 0.65", "O 158 (In2GaZn) 2.79 -1.85 2.41 2.28 2.47 0.42", "Ga 38 (4 O) 2.85 21.7 -23.8 -23.8 -24.9 0.58", "O 97 (In2Ga2) 2.93 4.55 4.89 4.74 5.00 0.57", "O 130 (InZn3) 2.95 -2.42 2.09 1.97 -2.23 0.99", "O 160 (In2Ga) 2.97 4.39 4.72 4.43 4.95 0.57", "O 100 (InGaZn) 3.20 3.11 4.35 3.95 4.57 0.72", "O 95 (InGa3) 3.21 -2.92 -3.59 -3.44 -3.68 0.88", "O 101 (InGaZn) 3.21 5.50 3.81 3.53 3.93 0.51", "Zn 55 (5 O) 3.22 22.4 -22.2 -22.6 -22.9 0.86", "In 3 (4 O) 3.33 226 204 201 214 0.21", "O 145 (In2Zn) 3.53 3.83 3.63 3.33 3.83 0.46", "In 18 (6 O) 3.62 -231 -237 -235 -251 0.32", "Ga 30 (4 O, was 5 O) 3.66 23.4 22.5 22.6 23.1 0.34", "O 157 (Ga3) 3.84 5.68 5.86 5.50 6.06 0.22", "Ga 43 (4 O) 3.88 -11.7 -12.4 -12.5 -12.9 0.49", "O 119 (Ga2Zn2) 3.91 -1.63 -1.40 -1.32 -1.48 0.96", "O 88 (InGaZn2) 3.98 2.71 2.60 2.42 2.77 0.58"]}, "run_times": ["r²SCAN ground state, with core levels and field gradients, in VASP, 2 runs (168 atoms): 502 to 970 s each on 16 vCPUs (AMD EPYC).", "LAK ground state, with core levels and field gradients, in VASP (168 atoms): 1,083 s on 16 vCPUs (AMD EPYC).", "HSE06 ground state, with core levels and field gradients, in VASP (168 atoms): 2,345 s on 16 vCPUs (Intel Xeon)."]}